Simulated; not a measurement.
{"series": "Capture at the (+1/0) level of O on a group-IV site, in several hosts", "what_changes": "the host", "about": "These values are gathered from the members' own records, and the series may have further members that aren't given here. A pair of members is compared in the methods that have both. The methods disagree on it if two put it in opposite orders, each by more than any stated margin, and it's otherwise too close to tell if one is within that margin. Signs are counted likewise. A percentage is null where the mean size is within the margin. Agreement between methods doesn't show that they're right.", "quantities": [{"quantity": "the level above the valence band, in eV", "methods_and_checks": ["DFT, in supercells of 120 to 224 sites, with the screened hybrid HSE06, r²SCAN with 1/ε∞ of exact exchange (DD-r²SCAN), the middle-range hybrid HISS and plain r²SCAN. Each has its own band edges and its own curves, along the line between the two charges' minima. A small v is a vacancy. HSE06's levels passed their lab check, missing 55 measured ones, mostly in Si, Ge and GaN, by 0.13 eV on average (10% of the gap), while HISS's and r²SCAN's failed it. HSE06's differences within a host missed by 0.14 eV, nearly their own mean size, its only three in oxides were about 0.4 eV too shallow, and no gate oxide or silicon nitride was checked."], "members": [{"member": "O_Si in silicon", "note": "Its own record has further notes. In O_Si(0), O has left its site. It's outside the gap in r²SCAN.", "HSE06": 0.09, "HISS": 0.36}, {"member": "O_C in 4H-SiC", "note": "It lies on the quasi-cubic site of C. Its own record has further notes.", "HSE06": 2.3, "HISS": 2.68}, {"member": "O_C in diamond", "note": "Its own record has further notes.", "HSE06": 2.08, "HISS": 2.37}], "agreement": {"margin": 0.03, "all methods": {"on_each_member's_sign": {"agree": 2, "disagree": 1}, "on_each_pair's_order": {"agree": 3, "disagree": 0}}, "HISS against HSE06": {"on_each_member's_sign": {"agree": 3, "disagree": 0}, "on_each_pair's_order": {"agree": 3, "disagree": 0}, "mean_difference": 0.313, "mean_absolute_difference_as_percent_of_the_mean_size": 21.0, "mean_absolute_difference_in_changes_between_members_as_percent_of_their_mean_size": 5.0}}}, {"quantity": "the mean of the two charges' relaxation energies, in eV", "methods_and_checks": ["DFT, in supercells of 120 to 224 sites, with the screened hybrid HSE06, r²SCAN with 1/ε∞ of exact exchange (DD-r²SCAN), the middle-range hybrid HISS and plain r²SCAN. Each has its own band edges and its own curves, along the line between the two charges' minima. A small v is a vacancy. These missed their lab check: 20 in HSE06, mostly in GaN, were too large by 0.17 eV on average (53% of their mean), as an offset and not a factor, though changes within a host were good to 28%."], "members": [{"member": "O_Si in silicon", "note": "Its own record has further notes. In O_Si(0), O has left its site. HSE06's, DD-r²SCAN's, HISS's and r²SCAN's rest on an extended curve.", "HISS": 0.57}, {"member": "O_C in 4H-SiC", "note": "It lies on the quasi-cubic site of C. Its own record has further notes.", "HSE06": 0.96, "HISS": 1.13}, {"member": "O_C in diamond", "note": "Its own record has further notes.", "HSE06": 0.83, "HISS": 1.14}]}, {"quantity": "the classical barrier to capturing a hole, in eV, where the level is in the gap and the curves give one under 2.5", "methods_and_checks": ["DFT, in supercells of 120 to 224 sites, with the screened hybrid HSE06, r²SCAN with 1/ε∞ of exact exchange (DD-r²SCAN), the middle-range hybrid HISS and plain r²SCAN. Each has its own band edges and its own curves, along the line between the two charges' minima. A small v is a vacancy. These missed their lab check: half of 16 in HSE06 were 0.12 to 2.3 eV where the measured activation energy is under 0.09, so a high one doesn't show that the real capture is slow."], "members": [{"member": "O_Si in silicon", "note": "Its own record has further notes. In O_Si(0), O has left its site.", "HISS": 0.05}, {"member": "O_C in 4H-SiC", "note": "It lies on the quasi-cubic site of C. Its own record has further notes. r²SCAN's rests on an extended curve."}, {"member": "O_C in diamond", "note": "Its own record has further notes. HSE06's is not found, as the level stops moving."}]}]}